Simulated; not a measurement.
{"formula": "Mg4CuAu5", "space_group": "P4/mmm", "property": "orbital make-up of the electronic states", "method": {"name": "r²SCAN, with Löwdin's projections of the states", "program": "our DFT code", "known_error": "In our tests on 61 crystals, our DFT code and VASP agreed within 0.05 eV on a centre and 1 point on a share nine times in ten, but another choice of orbitals often changes a share by 10 to 60% of itself, and typically moves a centre by 0.1 eV, or by 0.3 for an early metal's d and 0.7 for a metal's p."}, "notes": ["Our DFT code projects the states on free atoms' orbitals, made orthogonal by Löwdin's method, and our own script averages over energy, so counts and shares are approximate.", "A shell's centre is the mean energy of the middle 80% of its filled states, over all its element's atoms, and its marks are the means around their 10% and 90% points. Its count includes its share of the bonds, so a formally empty shell has one too.", "Energies are from the Fermi level, and states are counted down to −12 eV. A shell may have gaps between its marks, so its centre is a mean and needn't be a level. Weight in a distant band can pull a mark far out, and the centre too.", "Densities of states are of both spins, and are converged to about 5%, except beside narrow peaks and in dips. Those at the Fermi level are averaged over about 0.1 eV, so beside a steep edge they take in its tail.", "These states are calculated without spin–orbit coupling, which would split Au 5d."], "caution": "Some of these results are doubtful; see the notes after them.", "values": {"filled_shells": {"Cu 3d": {"electrons_per_atom": 9.8, "centre_eV": -2.48, "lower_mark_eV": -4.4, "upper_mark_eV": -1.8}, "Au 5d": {"electrons_per_atom": 9.8, "centre_eV": -5.04, "lower_mark_eV": -6.2, "upper_mark_eV": -3.6}}, "states_at_the_fermi_level_per_eV_per_atom": 0.25, "mean_states_per_eV_per_atom_in_ranges_from_the_fermi_level": {"−1.5 to 0 eV": 0.29, "−0.3 to 0 eV": 0.27, "0 to 0.3 eV": 0.26, "0 to 1.5 eV": 0.25}, "shares_at_the_fermi_level_percent": {"Au 5d": 10, "Cu 3d": 3, "the rest": 87}, "states_at_the_fermi_level_per_eV_per_atom_of_its_element": {"Cu 3d": 0.081, "Au 5d": 0.048}}, "structure": {"cell": {"a": 3.247, "c": 15.975}, "sites": [["Mg", "2g", 0, 0, 0.1888], ["Mg", "2g", 0, 0, 0.3965], ["Cu", "1a", 0, 0, 0], ["Au", "1d", 0.5, 0.5, 0.5], ["Au", "2h", 0.5, 0.5, 0.0901], ["Au", "2h", 0.5, 0.5, 0.2928]], "relaxed_in": "r²SCAN", "starting_structure": "a calculated one from the Alexandria database"}, "ground_state": {"method": "r²SCAN", "program": "our DFT code", "energy_above_hull_meV_per_atom": 11, "magnetic_order": "none"}, "notes_on_the_results": {"notes": ["Within 1.5 eV of the Fermi level the density of states, per eV and atom and averaged over about 0.1 eV, is highest (0.33) at the lower end of that range. Within 1.5 eV of the Fermi level it is lowest (0.23) at +1.40 eV.", "The rest of the states lies in shells that aren't named, such as most elements' outer s, or in no orbital, as between the atoms. At the Fermi level it is so large that the named shells are a poor description. Most metals' empty p shells aren't projected on, so their neighbours' counts and shares take in part of that weight."]}, "run_times": {"this_property": ["Our DFT code, r²SCAN single point with density of states (10 atoms, 363 k-points, 2,000-point k-mesh for the density of states): 16 s on 16 vCPUs (AMD EPYC)."]}}